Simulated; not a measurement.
{"formula": "C8H16CaO9P2", "space_group": "C2/c", "property": "band gap under pressure", "method": {"name": "r²SCAN+rVV10, from cells of slightly less and more volume with the shape and atoms relaxed, at 0 K", "program": "dft", "known_error": "In our tests of r²SCAN on nine mostly stiff crystals without moments, the gap's dE/d ln V was on average 1.0 eV from the measured one and its dE/dP 7 meV per GPa, though a soft crystal's error per GPa can be many times that."}, "notes": ["The remaining notes are on the crystal's structure and ground state.", "The gap in r²SCAN+rVV10 is typically 20 to 30% too narrow, by our tests."], "caution": "Some of these results are doubtful; see the notes after them.", "values": {"gap_slope_with_pressure_meV_per_GPa": -28.9, "gap_slope_with_log_volume_eV": 0.65, "least_direct_gap_slope_with_log_volume_eV": 0.67, "hydrostatic_bulk_modulus_GPa": 22.4}, "structure": {"cell": {"a": 22.361, "b": 7.03, "c": 9.056, "beta": 104.18}, "sites": [["Ca", "4e", 0, 0.2193, 0.25], ["H", "8f", 0.0118, 0.2065, 0.6765], ["H", "8f", 0.0716, 0.0248, 0.576], ["H", "8f", 0.0882, 0.1902, 0.0616], ["H", "8f", 0.0875, 0.4494, 0.8701], ["H", "8f", 0.1601, 0.2165, 0.7618], ["H", "8f", 0.182, -0.0002, 0.5611], ["H", "8f", 0.1883, 0.4523, 0.7767], ["H", "8f", 0.2516, 0.073, 0.8942], ["C", "8f", 0.1684, 0.3401, 0.6959], ["C", "8f", 0.2106, 0.2918, 0.5956], ["C", "8f", 0.2116, 0.1102, 0.5339], ["C", "8f", 0.2494, 0.4306, 0.56], ["P", "8f", 0.093, 0.4216, 0.5938], ["O", "4e", 0, 0.8763, 0.25], ["O", "8f", 0.0574, 0.2596, 0.5021], ["O", "8f", 0.0619, 0.4925, 0.2099], ["O", "8f", 0.0767, 0.0972, 0.1293], ["O", "8f", 0.1038, 0.4152, 0.9834]], "relaxed_in": "r²SCAN+rVV10", "starting_structure": "a measured one from the Crystallography Open Database"}, "ground_state": {"method": "r²SCAN+rVV10", "program": "dft", "energy_above_hull_meV_per_atom": 79, "band_gap_eV": 4.37, "magnetic_order": "none"}, "notes_on_the_results": {"notes": ["With 2% less and more volume (steps of 0.02 in ln V), and the shape and atoms relaxed, the pressure changes by +0.47 and −0.42 GPa, which is a bulk modulus of 22.4 GPa. Each 1% of volume changes a by 0.44%, b by 0.27% and c by 0.16%, and the angles too.", "The r²SCAN+rVV10 gap changes by −12 meV when squeezed and by +14 meV when stretched, so dE/d ln V is 0.65 eV and dE/dP is −28.9 meV per GPa.", "The least direct gap changes by −12 meV when squeezed and by +14 meV when stretched, so its dE/d ln V is 0.67 eV and its dE/dP is −29.8 meV per GPa.", "Its elastic constants didn't settle whether the structure is mechanically stable, and these results are for it with its symmetry kept.", "A slope of under 1 eV in the volume is within the method's error, so even its sign is unsure."]}, "run_times": {"this_property": ["r²SCAN+rVV10 relaxation in a fixed cell, 9 runs (72 atoms, 72 k-points): from 47 s (5 steps) to 1.8 min (10 steps) on 16 vCPUs (AMD EPYC), summing to 10 min.", "r²SCAN+rVV10 single point with band energies, 3 runs (72 atoms, bands at 26 k-points): from 18 s (16 k-points) to 19 s (15 k-points) on 16 vCPUs (AMD EPYC), summing to 56 s.", "Together these used 3.0 vCPU-hours."]}}